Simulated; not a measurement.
{"material": "amorphous Al₈₅Sc₉Zr₆ oxide", "family": "amorphous high-κ oxides", "design": {"base": "Al", "second": "Sc", "second_percent": 9, "third": "Zr", "third_percent": 6, "fourth": null, "fourth_percent": 0, "nitrogen": 0}, "nominal_atomic_percent": {"Al": 33.6, "O": 60.47, "Sc": 3.56, "Zr": 2.37}, "method": "One cell of this glass, which learned potentials quenched from the melt and DFT then relaxed. One cell's values scatter about the glass's. Springs kept the hot anions from pairing. So fast a quench leaves more disorder than a real glass has, and the composition may really crystallise or unmix. VASP then calculated the cells in r²SCAN+rVV10 at one k-point, without spin. A cell counts as relaxed if no force is over 0.15 eV/Å. A learned potential proposes how the ions follow a strain or a field, and directions in which it slides are pinned. That can leave one cell's modulus a fifth too high. The moduli are Voigt's averages, an upper bound. Neighbours are counted within 1.32 times the cation's usual distance to its three nearest anions, and their means are over the cations. The mean bond length averages each kind of bond's median. The formation energy is from the elements' crystals and molecules, whose runs had their own cutoff and k-meshes, with no correction. The electrons' responses are plain r²SCAN's. The spectrum is of independent electrons on a finer mesh, with the empty bands raised by HSE06's shift. Tauc's line is fitted where α is 30,000 to 200,000 per cm, and no gap is given where it ends well below the cells' lowest transitions. The index is at 633 nm, from ε∞ in a finite field, with that spectrum's dispersion.", "check_against_measurements": {"summary": "Against measurements on dense films and bulk glasses of oxides and oxynitrides, this method's mean error, and its root-mean-square error in a change, were: density 1% low and 5% (45 cases); Young's modulus 18% low and 21% (29 cases); index 1% high and 3% (34 cases); dielectric constant κ 3% low and 37% (76 cases); Tauc gap 13% low and 23% (31 cases, and 1 with no value). Over amorphous materials of all sorts, they were 1% high and 2% for 50 bond lengths, and 1% high and 13% for 53 coordination numbers. No formation energy or thermal conductivity was compared.", "properties": {"density": {"bar": "met", "least_change_taken_as_resolved": "12%"}, "Young's modulus": {"bar": "missed, with an error in a change of 21% (23% among films), against a bar of 11% and 64% for predicting no change", "least_change_taken_as_resolved": "26%"}, "refractive index": {"bar": "missed, with an error in a change of 4.1% among films, against a bar of 3.5% and 19% for predicting no change", "least_change_taken_as_resolved": "7%"}, "dielectric constant κ": {"bar": "missed, with an error in a change of 37% (45% among films), against a bar of 15% and 90% for predicting no change", "least_change_taken_as_resolved": "57%"}, "Tauc gap": {"bar": "missed, with an error in a change of 23%, against a bar of 9% and 39% for predicting no change", "least_change_taken_as_resolved": "26%"}, "mean bond length": {"bar": "missed, with an error in a change of 2.7% among films, against a bar of 2% and 22% for predicting no change", "least_change_taken_as_resolved": "4%"}, "mean coordination number": {"bar": "missed, with an error in a change of 13% (15% among films), against a bar of 10% and 69% for predicting no change", "least_change_taken_as_resolved": "17%"}}}, "atoms_in_the_cell": {"Al": 34, "O": 61, "Sc": 4, "Zr": 2}, "density_g_per_cm3": 3.358, "youngs_modulus_gpa": 158.296, "mean_coordination": 4.85, "mean_bond_length_angstrom": 1.879, "formation_energy_ev_per_atom": -3.317, "static_dielectric_constant": 9.168, "refractive_index": 1.744, "tauc_gap_ev": 5.838, "bulk_modulus_gpa": 122.81, "shear_modulus_gpa": 61.585, "electronic_dielectric_constant": 2.986, "hse06_gap_between_levels_at_gamma_ev": 5.625, "failures": [], "structure_from_the_learned_potential": {"cubic_cell_side_angstrom": 10.372, "positions_angstrom": {"Al": [[6.561, 8.544, 8.494], [0.774, 7.606, 10.166], [1.721, 9.684, 1.122], [3.476, 3.913, 3.023], [8.782, 2.736, 10.311], [7.226, 9.535, 2.716], [9.762, 5.318, 8.726], [1.081, 3.468, 1.255], [0.897, 6.838, 5.533], [3.19, 2.948, 6.313], [9.13, 5.656, 1.213], [3.577, 6.85, 3.466], [9.007, 5.494, 3.983], [8.676, 8.839, 0.501], [10.068, 9.611, 6.303], [9.82, 0.963, 2.27], [5.979, 2.724, 9.724], [8.324, 7.022, 6.324], [3.886, 8.296, 10.327], [10.361, 3.831, 6.163], [6.882, 2.845, 6.716], [7.131, 10.145, 5.854], [8.049, 0.59, 8.367], [3.163, 7.802, 7.812], [1.954, 0.345, 6.771], [4.322, 9.939, 2.645], [6.425, 6.868, 0.627], [6.673, 3.923, 2.08], [1.087, 6.45, 2.503], [6.136, 4.984, 4.865], [8.261, 2.675, 4.325], [2.918, 2.002, 9.629], [2.024, 5.356, 8.074], [0.416, 0.338, 9.352]], "O": [[1.013, 0.198, 2.471], [8.673, 0.133, 6.716], [9.64, 6.605, 2.821], [3.154, 1.182, 5.67], [2.911, 5.548, 2.416], [6.479, 3.516, 3.872], [0.603, 10.066, 7.771], [0.951, 10.305, 5.33], [4.846, 8.979, 8.999], [2.316, 8.357, 9.449], [1.499, 7.806, 1.442], [3.519, 9.532, 1.162], [0.868, 6.108, 9.283], [1.348, 2.864, 5.626], [9.609, 1.632, 3.841], [0.505, 5.093, 1.456], [8.627, 10.171, 1.8], [3.301, 4.374, 7.318], [7.26, 5.524, 1.454], [8.649, 4.032, 3.076], [8.719, 6.03, 7.62], [9.856, 7.92, 5.865], [6.494, 0.036, 7.73], [7.389, 9.075, 4.392], [1.853, 7.017, 4.074], [1.817, 0.796, 10.299], [3.503, 0.963, 3.253], [4.95, 6.114, 4.291], [9.378, 1.387, 9.27], [1.941, 3.049, 2.713], [7.615, 6.109, 4.903], [0.089, 9.36, 0.068], [4.643, 1.595, 9.543], [1.885, 6.807, 6.951], [7.085, 1.562, 5.276], [10.058, 2.346, 1.145], [6.224, 4.508, 6.541], [7.122, 8.299, 1.401], [5.091, 2.237, 6.717], [10.342, 5.341, 5.169], [7.101, 8.217, 6.76], [2.4, 3.525, 0.015], [4.26, 8.451, 3.584], [3.082, 9.425, 7.103], [5.314, 4.325, 9.596], [6.469, 6.916, 9.234], [4.846, 3.914, 1.868], [3.881, 3.411, 4.636], [2.587, 1.666, 7.915], [9.067, 4.445, 10.087], [4.616, 7.222, 6.851], [9.344, 7.169, 0.231], [7.952, 9.415, 9.352], [5.901, 0.297, 2.772], [3.459, 6.207, 9.003], [7.153, 2.729, 0.744], [4.666, 6.979, 0.91], [0.508, 4.288, 7.758], [5.306, 10.051, 5.633], [7.257, 2.382, 8.458], [8.666, 3.326, 5.965]], "Sc": [[5.516, 8.024, 5.237], [5.035, 1.56, 4.576], [5.144, 5.546, 7.943], [3.858, 5.101, 0.382]], "Zr": [[4.549, 0.409, 7.574], [1.706, 1.428, 4.082]]}}, "structure_relaxed_by_dft": {"cubic_cell_side_angstrom": 10.371, "positions_angstrom": {"Al": [[6.558, 8.552, 8.493], [0.776, 7.605, 10.157], [1.723, 9.682, 1.116], [3.482, 3.915, 3.023], [8.782, 2.732, 10.31], [7.242, 9.524, 2.719], [9.764, 5.315, 8.727], [1.081, 3.472, 1.252], [0.89, 6.834, 5.532], [3.191, 2.944, 6.317], [9.128, 5.661, 1.21], [3.569, 6.851, 3.47], [9.002, 5.49, 3.981], [8.681, 8.842, 0.499], [10.066, 9.609, 6.288], [9.826, 0.966, 2.268], [5.975, 2.725, 9.734], [8.316, 7.025, 6.322], [3.886, 8.3, 10.321], [10.356, 3.824, 6.164], [6.877, 2.85, 6.72], [7.127, 10.142, 5.856], [8.046, 0.592, 8.365], [3.152, 7.8, 7.805], [1.949, 0.344, 6.761], [4.331, 9.941, 2.635], [6.424, 6.867, 0.629], [6.693, 3.923, 2.093], [1.08, 6.453, 2.501], [6.124, 4.98, 4.872], [8.253, 2.667, 4.33], [2.913, 2.008, 9.623], [2.026, 5.343, 8.08], [0.421, 0.339, 9.342]], "O": [[1.021, 0.203, 2.468], [8.673, 0.13, 6.716], [9.633, 6.607, 2.824], [3.154, 1.178, 5.666], [2.909, 5.547, 2.419], [6.466, 3.506, 3.888], [0.603, 10.057, 7.762], [0.951, 10.302, 5.316], [4.847, 8.986, 8.994], [2.315, 8.358, 9.444], [1.501, 7.804, 1.437], [3.519, 9.535, 1.157], [0.872, 6.103, 9.284], [1.346, 2.858, 5.626], [9.601, 1.64, 3.834], [0.498, 5.091, 1.464], [8.637, 10.167, 1.799], [3.302, 4.36, 7.337], [7.261, 5.524, 1.444], [8.617, 4.034, 3.073], [8.728, 6.036, 7.617], [9.85, 7.914, 5.86], [6.495, 0.032, 7.718], [7.396, 9.075, 4.398], [1.85, 7.018, 4.076], [1.816, 0.8, 10.296], [3.523, 0.969, 3.252], [4.942, 6.117, 4.3], [9.378, 1.386, 9.267], [1.953, 3.048, 2.704], [7.613, 6.099, 4.909], [0.093, 9.361, 0.063], [4.636, 1.603, 9.546], [1.885, 6.789, 6.945], [7.084, 1.555, 5.285], [10.059, 2.348, 1.146], [6.218, 4.511, 6.549], [7.131, 8.294, 1.404], [5.088, 2.234, 6.708], [10.343, 5.33, 5.163], [7.088, 8.207, 6.763], [2.394, 3.534, 0.006], [4.258, 8.452, 3.573], [3.077, 9.422, 7.098], [5.317, 4.33, 9.602], [6.462, 6.926, 9.237], [4.859, 3.924, 1.876], [3.874, 3.413, 4.638], [2.584, 1.66, 7.911], [9.068, 4.442, 10.084], [4.612, 7.226, 6.855], [9.346, 7.172, 0.23], [7.948, 9.419, 9.354], [5.916, 0.286, 2.774], [3.461, 6.21, 9.002], [7.157, 2.727, 0.75], [4.665, 6.983, 0.906], [0.506, 4.274, 7.763], [5.299, 10.046, 5.632], [7.248, 2.378, 8.463], [8.658, 3.327, 5.969]], "Sc": [[5.503, 8.03, 5.239], [5.041, 1.559, 4.574], [5.153, 5.559, 7.951], [3.86, 5.103, 0.383]], "Zr": [[4.542, 0.406, 7.569], [1.717, 1.435, 4.077]]}}, "run_times": ["melt and quench on the learned potential PET-MAD-S 1.6 (with VASP's single points, to correct its pressure), 6 runs (99 to 101 atoms): 5,397 to 7,925 s each on 4 vCPUs (AMD EPYC).", "r²SCAN+rVV10 relaxation in VASP, 6 runs (99 to 101 atoms): 335 to 462 s each on 16 vCPUs (AMD EPYC, Intel Xeon).", "r²SCAN response to a field in VASP, 4 runs (99 to 101 atoms): 741 to 1,532 s each on 16 vCPUs (AMD EPYC).", "r²SCAN+rVV10 force constants in VASP, 4 runs (99 to 101 atoms): 422 to 882 s each on 16 vCPUs (AMD EPYC).", "r²SCAN+rVV10 elastic constants in VASP, 6 runs (99 to 101 atoms): 674 to 1,231 s each on 16 vCPUs (AMD EPYC, Intel Xeon).", "HSE06 levels in VASP, 4 runs (99 to 101 atoms): 142 to 160 s each on 16 vCPUs (AMD EPYC, Intel Xeon).", "r²SCAN optical spectrum in VASP, 4 runs (99 to 101 atoms): 379 to 798 s each on 16 vCPUs (AMD EPYC, Intel Xeon)."]}